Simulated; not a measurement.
{"formula": "NbVMo2", "space_group": "Pmma", "property": "Bader charges", "method": {"name": "r²SCAN, with Bader's analysis of the density", "program": "our DFT code", "known_error": "In our tests on over 100 crystals, our DFT code's and VASP's mean charges of an element differed by 0.01 e in the median, and by about 0.3 e at most, in perchlorates, where our DFT code's match a calculation with all the electrons."}, "notes": ["A Bader charge is not an oxidation state: in a salt it's usually smaller, and in an alloy it also counts how the atoms share the space.", "Our own script averages the atoms' charges, and gives any maximum of the density on a bond between two like atoms of a non-metal or metalloid to those atoms.", "Electrons between the atoms, as in an electride, count as an atom's unless the density has a maximum there."], "structure": {"cell": {"a": 4.464, "b": 3.151, "c": 8.823}, "sites": [["Nb", "2e", 0.25, 0, 0.1306], ["V", "2e", 0.25, 0, 0.6193], ["Mo", "2f", 0.25, 0.5, 0.3847], ["Mo", "2f", 0.25, 0.5, 0.8663]], "relaxed_in": "r²SCAN", "starting_structure": "a calculated one from the Alexandria database"}, "values": {"mean_charges_e": {"Nb": 0.54, "V": 0.66, "Mo": -0.6}, "mean_basin_volumes_Å3": {"Nb": 14.8, "V": 11.1, "Mo": 18.1}}, "ground_state": {"method": "r²SCAN", "program": "our DFT code", "energy_above_hull_meV_per_atom": 27, "magnetic_order": "none"}, "run_times": {"this_property": ["Our DFT code, r²SCAN single point with Bader charges (8 atoms, 704 k-points): 33 s on 4 vCPUs (AMD EPYC)."]}}